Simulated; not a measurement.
{"material": "amorphous SiO₂/largely crystalline HfO₂ with an oxide layer of 75% Be and 25% Y", "family": "dipole layers between amorphous silica and largely crystalline hafnia", "design": {"dopant": "Be", "codopant": "Y", "share": 25}, "added_cations_1e14_per_cm2": {"Be": 5.44, "Y": 1.81}, "method": "Learned potentials made this structure. NEP89 quenched the two films, and PET-MAD relaxed them, and then, with every mass set to 25 u, melted the middle of the stack at 5000 K, held it at 3200 K for 4.5 ps, cooled it to 1400 K in 9 ps and then to 100 K, and relaxed it. r²SCAN at 500 eV (PAW, Γ point, dipole correction) then relaxed it for up to 12 steps, towards 0.12 eV/Å. Atoms tagged 0 stayed where the potentials put them, and those tagged 2 moved as one body. The undoped stacks' and crystalline oxides' values were calculated beforehand in the DFT code, with the same PAW files. A threshold shift is the vacuum step of a blank, which is the same stack with a layer of HfO₂, less this stack's.", "check_against_measurements": "This method missed its check: for six elements, differences between mean shifts were 0.32 V off, where 0.25 was allowed and predicting no change gives 0.44. That supports a large change's direction, and not its size. The other quantities are unchecked. No measured shift was compared for Be. Measured with Y alone, in other stacks: −0.14 V for 0.1 nm of its oxide, and −0.22 V for 0.7 nm (Zheng et al., IEEE Transactions on Electron Devices, 2022).", "limits": "There is no silicon channel, gate metal or fixed charge, and the layer was put at the interface by hand. The potentials have no explicit long-range electrostatics. PET-MAD's energies favour large dipoles more than r²SCAN's do, so it probably exaggerates differences between layers. The slab's free faces can set its gap. The melt's height is fixed by an assumed volume for each oxide, which the added thickness mostly repeats.", "note": "This is one small glass. Its step scatters from glass to glass by 0.6 to 1.2 V, depending on the layer, so only the mean of many is a prediction. A state's shares are as the DFT code divides it among the atoms, and another division would give other shares.", "zero_of_the_shifts": "The blank only adds HfO₂ to HfO₂, which should shift nothing, yet its vacuum step lies 0.26 ± 0.05 V from that of the stack with no layer, for an unknown cause. So the zero of these shifts is unsure by about that much, and those from the blank were mostly more negative than the measured ones. This layer's mean shift is negative from the blank and positive from the stack with no layer, so the calculation doesn't show which way it moves a threshold.", "threshold_shift_of_all_cells_V": {"mean": -0.084, "standard_error": 0.073, "cells": 128, "mean_from_the_stack_with_no_layer": 0.18}, "r2SCAN": {"vacuum_step_hafnia_less_silica_eV": -0.912, "slab_gap_eV": 4.346, "highest_filled_state_shares": {"Si": 0.0, "O": 0.95, "Hf": 0.05, "Be": 0.0, "Y": 0.0}, "lowest_empty_state_shares": {"Si": 0.01, "O": 0.49, "Hf": 0.48, "Be": 0.0, "Y": 0.02}, "threshold_shift_V": 0.06, "largest_force_left_eV_per_angstrom": 0.118, "dopants": {"Be": {"effective_coordination_number": 3.11, "oxygen_bond_angstrom": 1.568, "share_of_its_oxygens_on_Si": 0.53, "share_of_its_oxygens_on_Hf": 0.53}, "Y": {"effective_coordination_number": 5.12, "oxygen_bond_angstrom": 2.277, "share_of_its_oxygens_on_Si": 0.42, "share_of_its_oxygens_on_Hf": 0.75}}, "Si_O_Si_bridges": 40, "oxygens_on_one_Si": 16, "O_O_bonds": 0}, "structure_from_the_learned_potentials": {"cell_angstrom": [10.5, 10.5, 28.0], "elements": "Si O Si O O O O O O Si O O O O Si Si O Si O Si O O O O Si O Si Si O O Si O O Si Si Si O O O Si O Si O O O Si Si Si Si O O O O O O O O O O O Si Si O O Si O O Si O O O O O O O Hf Hf O O Hf O O O Hf O O Hf O Hf O O Hf O Hf O O Hf Hf O O Hf O O Hf O O O O Hf Hf Hf O O O O O Hf O Hf O O O O O O O O Hf Hf O O O Hf Hf Hf O O O O O O Hf Hf O Be Be O O O Be Be O O Be O Be O O Y Y O", "tags": "00010100001101010001111001111001111101100101001000011001000111011110001111212111112121212121211111221211212122221112212222211211122122121222122211111111111111111", "positions_angstrom": [[9.522, 5.212, 6.426], [1.116, 10.161, 7.637], [8.882, 2.516, 6.42], [2.556, 8.77, 11.601], [2.77, 6.05, 5.594], [2.576, 8.626, 14.388], [8.828, 3.955, 5.643], [6.67, 3.954, 8.992], [2.35, 8.626, 5.712], [1.227, 9.735, 6.047], [7.664, 4.52, 15.057], [6.573, 5.316, 17.388], [7.623, 1.512, 6.153], [4.611, 8.42, 10.011], [9.323, 7.994, 6.366], [3.398, 4.433, 9.161], [2.025, 3.406, 5.332], [4.542, 7.228, 8.877], [2.175, 1.933, 7.382], [3.548, 9.622, 10.608], [8.523, 1.17, 10.718], [0.934, 1.804, 9.674], [2.732, 1.866, 11.584], [5.944, 7.46, 8.058], [6.15, 8.318, 6.678], [4.603, 10.342, 11.607], [7.937, 5.327, 16.453], [10.218, 7.985, 9.454], [2.854, 0.036, 9.46], [8.635, 5.38, 7.794], [1.447, 2.0, 5.925], [7.189, 9.416, 10.397], [6.229, 2.304, 10.941], [6.278, 9.499, 15.504], [8.189, 6.05, 10.953], [1.577, 2.772, 10.843], [1.71, 0.561, 5.204], [4.277, 3.115, 9.416], [5.386, 9.543, 14.076], [3.375, 7.465, 6.162], [9.518, 6.581, 5.584], [7.527, 1.855, 11.83], [7.717, 8.217, 6.258], [4.188, 5.806, 9.564], [3.365, 7.484, 7.788], [2.111, 4.739, 6.308], [3.148, 2.046, 13.153], [8.258, 4.146, 8.769], [6.875, 0.624, 7.319], [3.033, 4.495, 7.603], [9.944, 7.774, 7.872], [6.962, 0.633, 12.793], [0.665, 3.366, 12.02], [5.924, 9.937, 6.771], [8.842, 2.826, 8.017], [9.831, 9.532, 9.846], [4.935, 7.755, 5.707], [0.576, 4.932, 6.806], [10.242, 9.147, 5.678], [1.235, 7.581, 9.724], [8.39, 10.281, 9.802], [5.808, 2.678, 9.427], [5.98, 1.523, 8.311], [9.346, 7.078, 10.483], [5.417, 0.208, 12.932], [8.66, 4.602, 10.275], [7.857, 9.495, 15.334], [1.67, 0.915, 8.535], [10.326, 1.927, 6.048], [8.086, 10.448, 8.164], [2.128, 4.156, 10.124], [3.204, 6.317, 17.023], [3.134, 8.911, 16.975], [9.215, 9.007, 17.959], [1.401, 4.688, 22.791], [2.241, 10.337, 15.661], [8.407, 6.133, 21.261], [2.27, 1.07, 14.074], [5.686, 8.102, 16.132], [10.174, 7.442, 18.679], [4.0, 6.045, 14.268], [1.51, 0.978, 19.2], [6.65, 2.297, 20.785], [10.474, 0.095, 18.243], [1.395, 2.244, 22.729], [8.395, 6.504, 19.169], [3.15, 3.54, 22.368], [1.421, 6.277, 19.08], [6.651, 3.547, 22.372], [4.684, 3.92, 15.695], [4.904, 9.939, 22.788], [3.229, 1.985, 18.584], [10.148, 7.54, 20.77], [2.85, 7.712, 18.602], [0.362, 10.043, 16.25], [9.8, 7.703, 14.025], [9.482, 8.397, 15.771], [3.865, 7.495, 15.493], [6.654, 10.267, 20.975], [8.407, 9.945, 22.786], [6.43, 0.722, 18.199], [3.154, 5.011, 20.976], [7.455, 2.346, 17.101], [6.705, 7.33, 18.414], [10.151, 10.266, 20.964], [5.112, 2.903, 18.274], [3.149, 2.29, 20.78], [1.965, 4.71, 15.122], [4.905, 0.882, 21.266], [10.154, 8.794, 22.354], [1.402, 0.878, 21.253], [10.143, 2.294, 20.774], [8.25, 5.798, 12.566], [1.178, 8.885, 18.851], [6.564, 9.257, 18.323], [8.403, 2.252, 22.737], [4.905, 6.13, 21.264], [7.903, 2.971, 12.959], [3.156, 8.792, 22.358], [6.665, 7.545, 20.779], [3.158, 7.538, 20.775], [3.156, 10.263, 20.967], [4.898, 4.691, 22.796], [2.708, 3.879, 18.072], [8.46, 0.922, 19.055], [1.404, 7.497, 22.723], [4.727, 0.641, 19.18], [1.333, 4.837, 13.231], [8.885, 2.849, 18.323], [8.414, 7.501, 22.736], [6.654, 5.018, 20.982], [9.214, 4.612, 17.261], [8.402, 0.886, 21.259], [1.404, 6.125, 21.257], [4.587, 4.636, 17.577], [4.897, 2.248, 22.741], [10.348, 2.054, 17.496], [4.91, 7.498, 22.734], [8.404, 4.695, 22.793], [10.153, 5.012, 20.972], [4.862, 6.541, 18.984], [6.66, 8.795, 22.364], [10.15, 3.541, 22.364], [1.405, 9.939, 22.778], [9.388, 6.389, 13.47], [8.466, 4.398, 13.526], [4.734, 1.601, 13.518], [2.924, 1.213, 16.813], [3.168, 3.65, 13.358], [6.447, 8.152, 10.386], [3.599, 4.573, 14.664], [6.765, 6.702, 10.584], [0.274, 7.037, 16.791], [2.297, 8.056, 13.012], [1.673, 6.692, 12.439], [1.754, 7.475, 11.086], [9.988, 4.99, 13.916], [8.128, 6.944, 16.467], [1.122, 4.99, 16.993], [6.372, 2.646, 15.135], [5.884, 0.444, 16.212]]}, "structure_after_r2SCAN": {"cell_angstrom": [10.5, 10.5, 28.0], "elements": "Si O Si O O O O O O Si O O O O Si Si O Si O Si O O O O Si O Si Si O O Si O O Si Si Si O O O Si O Si O O O Si Si Si Si O O O O O O O O O O O Si Si O O Si O O Si O O O O O O O Hf Hf O O Hf O O O Hf O O Hf O Hf O O Hf O Hf O O Hf Hf O O Hf O O Hf O O O O Hf Hf Hf O O O O O Hf O Hf O O O O O O O O Hf Hf O O O Hf Hf Hf O O O O O O Hf Hf O Be Be O O O Be Be O O Be O Be O O Y Y O", "tags": "00010100001101010001111001111001111101100101001000011001000111011110001111212111112121212121211111221211212122221112212222211211122122121222122211111111111111111", "positions_angstrom": [[9.522, 5.212, 6.426], [1.116, 10.161, 7.637], [8.882, 2.516, 6.42], [2.539, 8.786, 11.5], [2.77, 6.05, 5.594], [2.502, 8.743, 14.222], [8.828, 3.955, 5.643], [6.67, 3.954, 8.992], [2.35, 8.626, 5.712], [1.227, 9.735, 6.047], [7.646, 4.626, 14.94], [6.49, 5.545, 17.184], [7.623, 1.512, 6.153], [4.621, 8.452, 9.974], [9.323, 7.994, 6.366], [3.376, 4.449, 9.161], [2.025, 3.406, 5.332], [4.542, 7.228, 8.877], [2.175, 1.933, 7.382], [3.554, 9.65, 10.563], [8.514, 1.191, 10.706], [0.882, 1.791, 9.636], [2.76, 1.928, 11.443], [5.944, 7.46, 8.058], [6.15, 8.318, 6.678], [4.591, 10.36, 11.577], [7.883, 5.495, 16.302], [10.194, 8.002, 9.446], [2.879, 0.07, 9.419], [8.635, 5.38, 7.794], [1.447, 2.0, 5.925], [7.178, 9.447, 10.391], [6.205, 2.299, 10.922], [6.257, 9.658, 15.464], [8.13, 6.082, 10.907], [1.533, 2.778, 10.776], [1.71, 0.561, 5.204], [4.268, 3.142, 9.407], [5.278, 9.623, 14.072], [3.375, 7.465, 6.162], [9.518, 6.581, 5.584], [7.509, 1.873, 11.81], [7.717, 8.217, 6.258], [4.154, 5.826, 9.582], [3.365, 7.484, 7.788], [2.111, 4.739, 6.308], [3.156, 2.166, 13.006], [8.258, 4.146, 8.769], [6.875, 0.624, 7.319], [3.033, 4.495, 7.603], [9.944, 7.774, 7.872], [6.932, 0.661, 12.779], [0.612, 3.324, 11.959], [5.924, 9.937, 6.771], [8.842, 2.826, 8.017], [9.835, 9.552, 9.852], [4.935, 7.755, 5.707], [0.576, 4.932, 6.806], [10.242, 9.147, 5.678], [1.201, 7.554, 9.662], [8.391, 10.296, 9.802], [5.792, 2.687, 9.413], [5.98, 1.523, 8.311], [9.289, 7.11, 10.45], [5.378, 0.269, 12.902], [8.646, 4.631, 10.268], [7.805, 9.645, 15.147], [1.67, 0.915, 8.535], [10.326, 1.927, 6.048], [8.086, 10.448, 8.164], [2.068, 4.18, 10.075], [3.137, 6.499, 16.754], [3.102, 9.092, 16.765], [9.099, 9.162, 17.679], [1.233, 4.897, 22.534], [2.169, 10.471, 15.453], [8.239, 6.342, 21.004], [2.217, 1.216, 13.885], [5.691, 8.247, 16.112], [10.025, 7.59, 18.407], [4.038, 6.246, 14.068], [1.366, 1.175, 18.95], [6.482, 2.506, 20.528], [10.356, 0.23, 17.984], [1.227, 2.454, 22.471], [8.225, 6.735, 18.921], [2.982, 3.749, 22.11], [1.276, 6.438, 18.826], [6.483, 3.756, 22.114], [4.663, 4.102, 15.467], [4.736, 10.148, 22.53], [3.084, 2.163, 18.331], [9.98, 7.749, 20.513], [2.719, 7.868, 18.345], [0.288, 10.208, 16.0], [9.785, 7.824, 13.759], [9.453, 8.553, 15.493], [3.889, 7.693, 15.279], [6.486, 10.476, 20.717], [8.239, 10.154, 22.528], [6.328, 1.021, 18.059], [2.986, 5.22, 20.718], [7.396, 2.602, 16.986], [6.54, 7.605, 18.203], [9.983, 10.475, 20.707], [5.021, 3.055, 18.001], [2.981, 2.499, 20.522], [1.992, 4.852, 14.902], [4.737, 1.091, 21.008], [9.986, 9.003, 22.096], [1.234, 1.088, 20.996], [9.975, 2.503, 20.516], [8.169, 5.85, 12.517], [1.04, 9.052, 18.59], [6.504, 9.541, 18.145], [8.235, 2.461, 22.48], [4.737, 6.338, 21.007], [7.88, 3.018, 12.908], [2.988, 9.001, 22.1], [6.497, 7.754, 20.522], [2.99, 7.748, 20.518], [2.988, 10.472, 20.71], [4.73, 4.9, 22.538], [2.634, 4.075, 17.829], [8.366, 1.114, 18.841], [1.236, 7.706, 22.466], [4.565, 0.844, 18.948], [1.286, 4.873, 13.066], [8.896, 3.034, 18.175], [8.246, 7.71, 22.479], [6.486, 5.227, 20.725], [9.166, 4.829, 17.153], [8.234, 1.095, 21.002], [1.236, 6.334, 21.0], [4.518, 4.809, 17.336], [4.729, 2.456, 22.484], [10.26, 2.204, 17.236], [4.742, 7.707, 22.477], [8.236, 4.904, 22.535], [9.985, 5.221, 20.714], [4.709, 6.761, 18.753], [6.492, 9.004, 22.106], [9.982, 3.75, 22.106], [1.237, 10.148, 22.521], [9.36, 6.472, 13.34], [8.424, 4.473, 13.459], [4.71, 1.689, 13.418], [2.839, 1.374, 16.574], [3.187, 3.776, 13.147], [6.42, 8.196, 10.379], [3.623, 4.763, 14.426], [6.709, 6.733, 10.531], [0.251, 7.238, 16.535], [2.237, 8.085, 12.9], [1.644, 6.722, 12.327], [1.765, 7.486, 10.992], [9.966, 5.079, 13.803], [8.148, 7.078, 16.158], [1.065, 5.183, 16.739], [6.348, 2.788, 15.012], [5.873, 0.645, 16.064]]}, "run_times": ["melt and quench of 2 cells with the learned potential PET-MAD, 64 runs (161 atoms): 2,073 to 7,025 s each on 4 vCPUs (AMD EPYC, Intel Xeon).", "r²SCAN relaxation, 128 runs (161 atoms): 112 to 794 s each on 16 vCPUs (AMD EPYC, Intel Xeon).", "HSE06 single point, 4 runs (161 atoms): 350 to 705 s each on 16 vCPUs (AMD EPYC, Intel Xeon)."]}